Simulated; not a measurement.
{"material": "amorphous Sb₂₅Ge₁₀Se₅₅Te₁₀", "nominal_atomic_percent": {"Ge": 10.0, "Sb": 25.0, "Se": 55.0, "Te": 10.0}, "how_its_cells_were_made": "A learned potential (a NEP) cooled 6 melts of about 100 atoms (starting temperature 1200 K) at 0.7 to 2.1 K/ps, under 0.3 GPa, and another, PET-MAD, annealed them. VASP, in r²SCAN+rVV10 without spin, then relaxed each glass's atoms and volume at 0 K. The melts were cooled under a load, which was chosen to bring six trial glasses near their measured densities. So fast a quench leaves more disorder than a real glass has, and the composition may really crystallise or unmix.", "cell": "Number 4 of 6. One cell's values scatter about the glass's.", "atoms_in_the_cell": {"Ge": 10, "Sb": 26, "Se": 56, "Te": 10}, "structure": {"method": "A learned potential's quench, last relaxed in r²SCAN+rVV10 by our DFT code.", "cubic_cell_side_angstrom": 14.746, "positions_angstrom": {"Ge": [[1.46, 2.0, 14.47], [7.86, 4.76, 9.97], [11.77, 13.81, 6.5], [9.79, 8.05, 10.72], [5.6, 2.86, 2.66], [0.51, 3.35, 11.38], [7.27, 9.38, 14.73], [10.91, 1.01, 13.29], [5.74, 7.11, 7.8], [8.16, 13.89, 6.41]], "Sb": [[4.89, 0.79, 5.46], [8.79, 5.27, 2.81], [2.17, 7.5, 6.65], [9.86, 1.14, 9.64], [12.42, 9.32, 1.99], [8.8, 10.58, 3.52], [8.25, 12.4, 12.46], [12.13, 2.0, 1.92], [5.36, 0.08, 11.56], [14.24, 5.45, 8.59], [4.31, 3.57, 9.48], [9.08, 7.44, 6.25], [9.2, 6.03, 13.72], [0.99, 6.91, 11.23], [13.44, 6.93, 5.12], [4.12, 4.25, 14.7], [5.17, 9.16, 4.79], [11.78, 9.53, 8.37], [1.53, 1.06, 6.95], [0.94, 3.15, 3.05], [1.61, 9.35, 2.9], [0.47, 9.53, 13.76], [4.46, 10.02, 9.67], [8.11, 0.43, 0.48], [14.47, 13.35, 4.55], [9.03, 2.26, 5.3]], "Se": [[0.33, 1.28, 12.53], [1.25, 6.62, 4.33], [10.9, 9.28, 5.91], [9.17, 10.43, 0.96], [7.03, 7.05, 0.14], [6.73, 3.19, 0.62], [10.72, 7.93, 12.9], [4.63, 8.33, 2.26], [11.12, 7.07, 8.99], [7.97, 8.13, 3.89], [4.68, 6.56, 5.66], [7.7, 6.91, 10.99], [6.89, 9.1, 7.6], [6.52, 13.26, 14.2], [14.27, 8.24, 7.2], [2.08, 10.54, 8.74], [2.74, 10.24, 5.09], [10.23, 5.35, 4.94], [8.61, 1.56, 12.93], [14.05, 10.24, 3.83], [4.36, 0.96, 9.24], [9.92, 12.66, 7.47], [9.66, 10.24, 9.91], [14.47, 1.31, 5.04], [9.61, 2.69, 2.48], [4.51, 0.76, 2.86], [4.06, 4.66, 2.55], [2.77, 4.12, 11.55], [6.6, 3.34, 4.75], [12.75, 10.99, 14.69], [3.29, 2.76, 6.06], [10.03, 3.82, 10.0], [14.33, 2.85, 9.29], [13.08, 4.7, 6.42], [7.62, 1.15, 7.5], [10.62, 14.08, 0.2], [11.91, 0.5, 11.22], [1.28, 4.26, 0.36], [2.83, 13.79, 5.88], [8.67, 14.63, 4.23], [1.9, 5.12, 7.73], [6.27, 3.56, 11.26], [11.9, 13.59, 4.13], [12.02, 2.88, 14.23], [6.36, 12.35, 6.19], [5.3, 10.28, 1.09], [4.2, 7.38, 9.6], [14.09, 5.19, 12.31], [0.5, 0.97, 1.63], [7.25, 9.97, 12.45], [7.0, 5.03, 7.77], [13.84, 12.81, 7.08], [14.0, 8.82, 11.53], [13.29, 4.16, 2.79], [6.91, 13.12, 10.33], [3.8, 1.66, 14.41]], "Te": [[2.97, 13.18, 11.84], [10.86, 6.25, 1.25], [14.18, 12.89, 0.98], [3.44, 10.41, 12.38], [1.95, 11.8, 1.13], [14.24, 7.52, 0.81], [6.24, 11.91, 3.59], [11.65, 1.49, 7.4], [2.8, 12.97, 8.91], [2.67, 7.55, 13.49]]}}, "density": {"method": "The volume that VASP's r²SCAN+rVV10 gave after the learned potential's quench.", "known_error": "It was about 4% under the measured density in 32 chalcogenide glasses and films.", "g_per_cm3": 4.97}, "thermal_conductivity": {"method": "Calculated by the harmonic theory of Allen and Feldman, in r²SCAN+rVV10 without spin, by our plane-wave PAW DFT code. That relaxed the cell's atoms again at its volume, to 0.003 eV/Å, and found its force constants by perturbation theory, at 300 eV and Γ. They were interpolated to 4×4×4 wavevectors, with the long-ranged forces of the Born charges. A mode's diffusivity sums its couplings to the others by the heat flux, and we gave that sum's delta function a Gaussian's standard deviation of 0.34 meV, which is four spacings of the lower half of the modes. The modes have Bose–Einstein statistics, and the structure is frozen at every temperature. Anharmonicity, the long free paths of sound waves, any electrons' heat and a film's interfaces are left out.", "known_error": "It usually reads low, and it failed its check on changes. For about 35 chalcogenide glasses and films at room temperature, it gave a median of about 0.75 of the measured value, and 0.6 to 1.15 for eight in ten. Most bulk selenides read about 0.7, as did Ge₂Sb₂Te₅, the best-measured film, while one laboratory's films and two Te-rich glasses mostly read high. It followed the changes among bulk Ge–Ga–Se glasses, but among like tellurides it did worse than assuming none. Other temperatures are unchecked, and many such glasses soften or crystallise below 600 K.", "at_300_k_w_per_m_k": 0.148, "along_x_y_and_z_at_300_k_w_per_m_k": [0.153, 0.133, 0.158], "by_temperature_w_per_m_k": {"100 K": 0.134, "150 K": 0.142, "200 K": 0.145, "250 K": 0.147, "300 K": 0.148, "400 K": 0.149, "500 K": 0.149, "600 K": 0.15}}, "dielectric_response": {"method": "Perturbation theory in r²SCAN+rVV10 by our DFT code, on one shifted k-point, with the ions' part from the harmonic modes at Γ. One soft mode can dominate that part in a cell.", "known_error": "These weren't checked against measurements, and defect levels in a quenched cell's gap can inflate them. In 99 chalcogenide cells the electronic constant was a median 6% above that of a method in VASP, and the static one 9%.", "electronic_dielectric_constant": 9.42, "static_dielectric_constant": 22.4, "mean_born_charges_e": {"Ge": 2.54, "Sb": 3.22, "Se": -1.85, "Te": -0.54}}, "notes_on_the_results": {"remarks": ["1 of the 6 melts showed Bragg peaks at first, and ended amorphous only when cooled again, faster."]}, "run_times": ["r²SCAN+rVV10 relaxation, perturbation theory with a field and Allen–Feldman sums in our DFT code (102 atoms): 2,866 s on 16 vCPUs (AMD EPYC)."]}